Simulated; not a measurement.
{"step": "CH3CCHCCH2* → CH2CCHCCH2* + H*", "face": "PtSi(011)", "about": "Part of a network of reactions for the thermal atomic layer deposition of PtSi on itself. The slab was cut from the crystal at rev-vdW-DF2's lattice (a = 5.657, b = 3.626, c = 5.967 Å), and is 8.2 Å thick, with its lowest 50% of atoms held and Si outermost. In rev-vdW-DF2 it had the lowest surface energy of 37 endings of 9 low-index faces that aren't polar, each in its smallest cell, at chemical potentials midway between those of the film's equilibria with its two neighbouring solids. In rev-vdW-DF2's tests of this slab with Cl, CO and an adatom, a finer k-mesh than the energies' moved an energy of adsorption by up to 0.02 eV (1.4%), and more held layers by 0.11 eV (9.7%), where the percentages are of those energies' mean size.", "method": "Plane-wave PAW DFT in our DFT code. rev-vdW-DF2 made the structures and vibrations, from starts that learned potentials proposed, and r²SCAN+rVV10, optB88-vdW and RPBE are single points on those structures. optB88-vdW is close kin to rev-vdW-DF2, so their agreement shows little, and RPBE has no dispersion, so it binds large fragments too weakly. A star marks what is adsorbed. Each fragment is alone in its cell on a clean face, where a film that grows is crowded and rough. Energies are electronic, with no zero-point energy unless they say so. The slab is Pt48Si48, with its lowest 48 atoms held, in a cell of 1.58 nm² by 25 Å, with a dipole correction. Its k-mesh is 2×2 shifted for structures and 2×2 shifted for energies, which are extrapolated from a Gaussian smearing of 0.2 eV. Each energy had a search for lower electronic states. rev-vdW-DF2's also tested for a magnet, and the other methods have spin only where it found one. Wavenumbers are with the slab held still, so by the reduced mass the stretch of a bond to one of its atoms is too low, by up to about half where that atom is much the lighter. Reactants and products are each at their lowest found, and apart, from runs that aren't among those timed here. Atoms count as bonded within 1.22 times the sum of their covalent radii plus 0.1 Å, and hollows of different stacking aren't told apart.", "search": "The learned potential PET-MAD began 18 scans and 40 guesses with the bonds half made, and refined the lowest, which it also tried at 24 other places. Another learned potential climbed from 32 copies of the lowest tops. DFT tried 3 of the lowest paths, and a lower one may exist. Moves between sites and conformers are taken to be faster than the step. One calculator jumped between all these structures, which is the likely cause of any warning on its trajectory's energy.", "known_errors": ["Against 15 barriers of small molecules on Ru, Rh, Ir and NiAl, derived from measurements (three are those of functionals that match molecular beams, one of them RPBE), the mean absolute error was 0.41 eV (46% of the mean size) in rev-vdW-DF2, 0.50 (55%) in r²SCAN+rVV10, 0.35 (39%) in optB88-vdW and 0.16 (18%) in RPBE. On average rev-vdW-DF2 put the 7 from the gas 0.56 eV (77%) too low, the 5 splittings on the surface 0.29 eV (31%) too low and the 3 recombinations 0.28 eV (22%) too high. In rev-vdW-DF2, 29 differences between them of over 0.2 eV (0.87 on average) were 58% off, and 86% had the right sign. So rev-vdW-DF2 missed our pass mark (0.2 eV and 25%, with differences under 50% off and 85% right in sign). RPBE met it. Trends between faces are barely tested. No measured case had a halogen, a precursor or a large ligand, or was on Mo or a silicide.", "A random 162 steps were searched again on PET-MAD alone, about three times as hard and from another seed. In rev-vdW-DF2 its top was over 0.1 eV lower (about 14% of a typical barrier) in 24, and that much higher in 11. Only 10 of the lower ones were converged saddles that lead to the products, and those were at most 0.5 eV lower.", "As a test of the program alone, VASP made r²SCAN+rVV10 single points on the same structures for 1099 steps of smaller fragments without spin. Its barriers differed from our DFT code's by a mean 0.004 eV (0.6% of their mean size), and by at most 0.03."], "outcome": "The top is a saddle that was converged on DFT's forces, with a negative curvature along its mode. DFT relaxations from its two sides gave the structures before and after it. Those could stop at 0.05 eV/Å, so either may be a shelf and no true minimum.", "top_above_the_reactants_eV": {"rev-vdW-DF2": 1.64, "r²SCAN+rVV10": 1.72, "optB88-vdW": 1.67, "RPBE": 1.73, "range": "0.09 eV, 5% of their mean size (0.08 eV without RPBE)"}, "reaction_energy_eV": {"rev-vdW-DF2": 0.54, "r²SCAN+rVV10": 0.53, "optB88-vdW": 0.58, "RPBE": 0.81, "range": "0.28 eV, 46% of their mean size (0.05 eV without RPBE)", "signs": "agree"}, "rates": {"about": "By transition-state theory, at kT/h over the highest in free energy of the top and the two sides, with no tunnelling, diffusion or count of equivalent paths. Where two fragments meet, a constant is per site, and is to be multiplied by both coverages. The adsorbate's atoms vibrate harmonically on a rigid slab, with imaginary modes and those under 50 cm⁻¹ raised to that, which understates the entropy of what is loosely bound.", "°C": [200, 300, 400], "forward": {"rev-vdW-DF2_zero_point_change_to_the_top_eV": -0.19, "rev-vdW-DF2_prefactor_over_the_top_at_300_°C_per_s": "2.4e+12", "log10_rate_constant_per_s": {"rev-vdW-DF2": [-3.1, -0.3, 1.6], "r²SCAN+rVV10": [-3.9, -1.0, 1.1], "optB88-vdW": [-3.4, -0.6, 1.4], "RPBE": [-4.1, -1.1, 0.9], "range": [1.0, 0.8, 0.7], "range_without_RPBE": [0.8, 0.7, 0.5]}}, "backward": {"rev-vdW-DF2_zero_point_change_to_the_top_eV": -0.08, "rev-vdW-DF2_prefactor_over_the_top_at_300_°C_per_s": "1.6e+13", "log10_rate_constant_per_s": {"rev-vdW-DF2": [2.2, 4.2, 5.6], "r²SCAN+rVV10": [1.3, 3.4, 4.9], "optB88-vdW": [2.4, 4.3, 5.7], "RPBE": [4.2, 5.8, 7.0], "range": [2.9, 2.4, 2.1], "range_without_RPBE": [1.1, 0.9, 0.8]}}}, "in_rev-vdW-DF2": {"apart": {"CH3CCHCCH2*": "C to 1 Si (×2)", "CH2CCHCCH2*": "C to 1 Si (×2); C to 1 Pt", "H*": "H to 1 Si"}, "along_the_path": {"before": {"eV_against_the_top_on_the_structures_mesh": -1.6, "parting_C8–H11_Å": 1.1, "bonded": "C to 1 Si (×2)"}, "top": {"eV_against_the_top_on_the_structures_mesh": 0.0, "parting_C8–H11_Å": 1.83, "bonded": "C to 1 Si (×2); H to 1 Si"}, "after": {"eV_against_the_top_on_the_structures_mesh": -0.76, "parting_C8–H11_Å": 3.83, "bonded": "C to 1 Si (×2); H to 1 Si"}}, "at_the_top": {"bonds_to_the_slab_Å": {"C4–Si(s)": [1.92], "C7–Si(s)": [1.87], "H11–Si(s)": [1.66]}, "own_bonds_Å": {"C1–C4": 1.36, "C4–C5": 1.46, "C5–C7": 1.4, "C7–C8": 1.42}, "bader_charge_e": -1.58, "bader_charges_e": {"C1": -0.04, "C4": -0.64, "C5": -0.01, "C7": -0.66, "C8": -0.07}, "work_function_eV": {"clean": 5.07, "with_it": 4.58}, "largest_move_of_a_slab_atom_Å": 0.2, "wavenumbers_cm-1": "988i 56 102 165 217 266 307 375 421 444 540 589 591 610 778 858 898 911 958 1033 1149 1181 1259 1293 1367 1413 1431 1517 2962 3007 3017 3101 3109", "structure_Å": "C1 0.00 0.00 2.60; H2 0.71 0.78 2.31; H3 0.10 -0.40 3.62; C4 -0.95 -0.47 1.75; C5 -1.87 -1.50 2.24; H6 -1.70 -1.71 3.31; C7 -2.94 -2.19 1.68; C8 -3.74 -3.13 2.39; H9 -3.42 -3.48 3.38; H10 -4.81 -3.15 2.19; H11 -3.87 -4.73 1.52; Si(s) -0.94 0.29 -0.01; Si(s) -3.26 -2.12 -0.17; Si(s) -4.36 -5.38 0.07"}}, "run_times": ["a search for a fragment's poses with the learned potential PET-MAD (107 atoms): 945 s on 16 vCPUs (Intel Xeon).", "a search for a step's saddles with the learned potential PET-MAD (107 atoms): 1,280 s on 16 vCPUs (Intel Xeon).", "rev-vdW-DF2 search for a saddle and its ends in our DFT code, with the learned potential PET-MAD choosing the steps, 2 runs (107 atoms): 1,197 to 1,830 s each on 16 vCPUs (AMD EPYC, Intel Xeon).", "rev-vdW-DF2 relaxation of a slab in our DFT code (96 atoms): 43 s on 16 vCPUs (AMD EPYC).", "rev-vdW-DF2 single point on a slab in our DFT code, with a search for lower electronic states, 3 runs (96 to 107 atoms): 25 to 884 s each on 16 vCPUs (AMD EPYC, Intel Xeon).", "r²SCAN+rVV10 single point on a slab in our DFT code, with a search for lower electronic states, 2 runs (96 to 107 atoms): 137 to 217 s each on 16 vCPUs (AMD EPYC).", "optB88-vdW single point on a slab in our DFT code, with a search for lower electronic states, 2 runs (96 to 107 atoms): 42 to 58 s each on 16 vCPUs (AMD EPYC).", "RPBE single point on a slab in our DFT code, with a search for lower electronic states, 2 runs (96 to 107 atoms): 25 to 116 s each on 16 vCPUs (AMD EPYC, Intel Xeon).", "searches for saddles and their ends with a learned potential, and not DFT (107 atoms): 27 s on one shared H100.", "rev-vdW-DF2 force constants of an adsorbate by finite differences in our DFT code, 2 runs (107 atoms): 849 to 4,104 s each on 16 vCPUs (AMD EPYC, Intel Xeon)."]}